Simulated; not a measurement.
{"formula": "Na2PtF6", "space_group": "P321", "property": "band gap under pressure", "method": {"name": "r²SCAN, from cells of slightly less and more volume with the shape and atoms relaxed, at 0 K", "program": "dft", "known_error": "In our tests of r²SCAN on nine mostly stiff crystals without moments, the gap's dE/d ln V was on average 1.0 eV from the measured one and its dE/dP 7 meV per GPa, though a soft crystal's error per GPa can be many times that."}, "notes": ["The slopes leave out spin–orbit coupling, which can change them.", "The remaining notes are on the crystal's structure and ground state.", "In our tests on compounds of Rh, Ir, Pd, Pt or Au with oxygen or a halogen, the gap in r²SCAN was typically 30 to 50% narrower than HSE06's, which may itself be too wide.", "With spin–orbit coupling a gap in r²SCAN is usually too narrow, so it needn't be nearer the real one than the gap without."], "caution": "Some of these results are doubtful; see the notes after them.", "values": {"gap_slope_with_pressure_meV_per_GPa": 5.6, "gap_slope_with_log_volume_eV": -0.19, "least_direct_gap_slope_with_log_volume_eV": -0.23, "hydrostatic_bulk_modulus_GPa": 33.4}, "structure": {"cell": {"a": 9.301, "c": 5.11}, "sites": [["Na", "3e", 0.3676, 0, 0], ["Na", "3f", 0.7014, 0, 0.5], ["Pt", "1a", 0, 0, 0], ["Pt", "2d", "1/3", "2/3", 0.4967], ["F", "6g", 0.095, 0.2016, 0.2086], ["F", "6g", 0.1348, 0.5849, 0.2821], ["F", "6g", 0.2208, 0.4671, 0.7107]], "relaxed_in": "r²SCAN", "starting_structure": "a calculated one from the Materials Project"}, "ground_state": {"method": "r²SCAN", "program": "dft", "energy_above_hull_meV_per_atom": 0, "band_gap_eV": 3.32, "band_gap_with_spin_orbit_eV": 3.11, "magnetic_order": "none"}, "notes_on_the_results": {"notes": ["With 2% less and more volume (steps of 0.02 in ln V), and the shape and atoms relaxed, the pressure changes by +0.70 and −0.63 GPa, which is a bulk modulus of 33.4 GPa. Each 1% of volume changes a by 0.18% and c by 0.64%.", "The r²SCAN gap changes by +4 meV when squeezed and by −3 meV when stretched, so dE/d ln V is −0.19 eV and dE/dP is 5.6 meV per GPa.", "The least direct gap changes by +5 meV when squeezed and by −4 meV when stretched, so its dE/d ln V is −0.23 eV and its dE/dP is 6.9 meV per GPa.", "A slope of under 1 eV in the volume is within the method's error, so even its sign is unsure."]}, "run_times": {"this_property": ["r²SCAN relaxation in a fixed cell, 5 runs (27 atoms, 128 k-points): from 17 s (1 step) to 29 s (4 steps) on 16 vCPUs (AMD EPYC), summing to 2.0 min.", "r²SCAN single point with band energies, 3 runs (27 atoms, 36 k-points): from 9 s (bands at 16 k-points) to 14 s (bands at 31 k-points) on 16 vCPUs (AMD EPYC), summing to 35 s.", "Together these used 42 vCPU-minutes."]}}